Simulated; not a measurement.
{"formula": "K2UAs2Se6", "space_group": "P-1", "property": "effective masses", "method": {"name": "r²SCAN+rVV10 without spin–orbit coupling or phonons, as the bare bands' conductivity masses, averaged over each edge's carriers at 300 K", "program": "The DFT code and BoltzTraP2 26.3.1"}, "notes": ["A carrier's mass is the harmonic mean over directions.", "The distance to the next band is the least at one k-point, among the states within 0.1 eV of the edge.", "The moments are held in their order, which a real crystal may have lost at 300 K. Another order, even of nearly the same energy, can halve or double a heavy mass.", "Values are capped at 50 mₑ. A heavier mass is only rough, and the interpolation's noise can make it far too light.", "In reality an actinide's 5f bands are much changed by spin–orbit coupling and by correlation, which are left out, so the figures for any edge that is made of them are only a rough guide.", "The remaining notes are on the crystal's structure and ground state.", "A partly filled 5f shell has several states in r²SCAN, and a calculation can end in one that is up to 0.1 eV per atom above the lowest, with another gap and another ranking of the magnetic orders. An order of the 5f electrons can distort a crystal far more here than it really does: in our tests it strained a cubic one by 3.5%.", "The ground state's moments on uranium are the spins alone, without the orbital moments that spin–orbit coupling brings. The real moments on uranium, and their order, may be quite different, or they may vanish.", "r²SCAN puts the filled 5f levels of uranium too high and the empty ones too low, so the real gap may be much wider than r²SCAN's.", "With spin–orbit coupling a gap in r²SCAN+rVV10 is usually too narrow, so it needn't be nearer the real one than the gap without.", "r²SCAN+rVV10 can choose the wrong magnetic order, or give one to a crystal that really has none."], "caution": "Some of these results are doubtful; see the notes after them.", "structure": {"cell": {"a": 7.029, "b": 7.073, "c": 8.138, "alpha": 79.92, "beta": 71.84, "gamma": 60.95}, "sites": [["K", "2i", 0.1968, 0.6616, 0.4958], ["U", "1a", 0, 0, 0], ["As", "2i", 0.3116, 0.3375, 0.0558], ["Se", "2i", 0.0305, 0.3599, 0.7905], ["Se", "2i", 0.2389, 0.0339, 0.2064], ["Se", "2i", 0.4162, 0.7005, 0.793]], "relaxed_in": "r²SCAN+rVV10", "starting_structure": "a calculated one from the Alexandria database"}, "values": {"electron_mass_mₑ": 21, "electron_masses_by_direction_mₑ": {"along b": 7.2, "at 22° from the normal to the bc plane": "over 50", "at 7° from the normal to the ab plane": "over 50"}, "electron_density_of_states_mass_mₑ": 12, "effective_density_of_conduction_states_at_300_K_per_cm3": 1e+21, "distance_to_the_next_conduction_band_of_its_spin_eV": 0.19, "hole_mass_mₑ": 15, "hole_masses_by_direction_mₑ": {"at 14° from b": 8.5, "at 15° from a": 15, "at 2° from the normal to the ab plane": "over 50"}, "hole_density_of_states_mass_mₑ": 10, "effective_density_of_valence_states_at_300_K_per_cm3": 8.4e+20, "distance_to_the_next_valence_band_of_its_spin_eV": 0.0}, "ground_state": {"method": "r²SCAN+rVV10", "program": "dft", "energy_above_hull_meV_per_atom": 51, "magnetic_order": "antiferromagnetic"}, "notes_on_the_results": {"notes": ["Electrons: 7.25 mₑ along b, 190 at 22° from the normal to the bc plane and 1100 at 7° from the normal to the ab plane, with a harmonic mean of 20.8. Their density-of-states mass, with all bands and valleys, is 11.8 mₑ. At the edge's own wavevector, the next band of its spin lies 0.34 eV higher. Among the states within 0.1 eV of the edge, that vertical distance falls to about 0.19 eV.", "Holes: 8.48 mₑ at 14° from b, 14.9 at 15° from a and 82 at 2° from the normal to the ab plane, with a harmonic mean of 15.2. Their density-of-states mass, with all bands and valleys, is 10.4 mₑ. At the edge's own wavevector, the next band of its spin lies 0.08 eV lower. Among the states within 0.1 eV of the edge, that vertical distance falls to zero.", "The gap of these bands, 0.84 eV, is well under HSE06's, 2.30, so their edges may be other states than the real ones, or have other shapes.", "The magnetic cell is twice as large as the crystal's primitive cell. That folds the bands, so the next band can be the same one, brought from another wavevector.", "The remaining notes are on the crystal's structure and ground state.", "The crystal's relaxation began in space group C2/m with 11 atoms in the primitive cell, and didn't keep that symmetry.", "The pattern of the opposed spins is in doubt, since the order that was lowest in rougher runs seems to lack a change of structure by which the ground state gained.", "The ground state's band edges weren't searched for again with spin–orbit coupling, so its gap with that may be too wide."], "on_the_method": {"known_error": "We have no test on magnets or on bands as narrow as its electrons' and holes', whose masses depend strongly on the functional, and whose real carriers often hop as small polarons."}}, "run_times": {"this_property": ["r²SCAN+rVV10 single point with band energies, 4 runs (22 atoms, 72 k-points, spin-polarised): from 2.9 min (bands at 46 k-points) to 9.3 min (bands at 280 k-points) on 16 vCPUs (Intel Xeon), summing to 21 min.", "BoltzTraP2, band interpolation and Boltzmann transport (22 atoms, 8 bands, 294 irreducible k-points): 3 s on 4 vCPUs (AMD EPYC).", "Together these used 5.5 vCPU-hours."]}}